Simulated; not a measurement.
{"formula": "RhSF", "space_group": "P3m1", "property": "lattice thermal conductivity", "of": {"temperature_K": 600}, "method": {"name": "the phonons' Boltzmann equation with three-phonon, four-phonon and isotope scattering, and wave-like tunnelling between branches, on forces from r²SCAN+rVV10", "program": "The DFT code, phono3py 4.13 and FourPhonon 1.3, with our own scripts for the force constants", "known_error": "In our test of r²SCAN+rVV10 near 300 K on 14 crystals of layers or chains, and none of molecules, it was typically a factor of 1.4 from the measured value, and mostly too high."}, "notes": ["The crystal is taken as perfectly ordered, and any mixing of its elements on one kind of site, as in a solid solution, would usually lower the conductivity, and greatly if their masses differ widely.", "The conductivity is a mean over directions, for the perfect lattice as it is at 0 K, whether or not that survives to this temperature.", "The force constants were fitted to the forces in 128 randomly displaced supercells, with Born charges found by perturbation theory with r²SCAN.", "Across weak bonds the value is the least sure: in three layered crystals, other random supercells moved it by 11 to 24%, and the ratio of the best direction to the worst by up to 37%.", "The strongest bonds set the cubic forces' share, which says little of a loosely held atom.", "The carriers' medians are weighted by the heat that each mode carries, and that of the free path needn't be the product of the other two. These medians follow whichever modes still carry the heat, so more scattering can raise them.", "The carriers' speed along a direction is only its part that way, and the figures that name no direction are of the mean.", "Branches are counted from the lowest at each wavevector.", "The phonons' mesh has 5,733 wavevectors, and a listed mode's share of the heat is that of all its equivalent wavevectors together. The modes nearest Γ also stand for the longer waves that the mesh misses, so their shares, and those of the lowest frequencies, depend on the mesh.", "Tunnelling between branches is in the conductivity, and is left out of the shares of the heat and of the medians.", "The grains' walls are taken to scatter every phonon. The values by axis within one grain have the bulk crystal's tunnelling.", "Wavevectors q are in the reciprocal axes of the conventional cell.", "The remaining notes are on the crystal's structure and ground state.", "In our tests on compounds of Rh, Ir, Pd, Pt or Au with oxygen or a halogen, the gap in r²SCAN+rVV10 was typically 30 to 50% narrower than HSE06's, which may itself be too wide."], "values": {"conductivity_W_per_m_K": 16, "conductivity_by_axis_W_per_m_K": {"a": 24, "b": 24, "c": 1.6}, "isotopically_pure_conductivity_W_per_m_K": 16, "conductivity_in_100_nm_grains_W_per_m_K": 12, "conductivity_by_axis_within_one_100_nm_grain_W_per_m_K": {"a": 17, "b": 17, "c": 0.98}, "frequency_below_which_heat_is_carried_in_100_nm_grains_cm-1": {"50%": 106, "90%": 173}, "percent_of_heat_by_the_lowest_three_branches_in_100_nm_grains": 97, "lattice_thermal_diffusivity_mm2_per_s": 6.1, "isochoric_heat_capacity_MJ_per_m3_K": 2.66, "heat_carriers": {"median_free_path_nm": 27, "median_speed_km_per_s": 3.3, "median_lifetime_ps": 6.9, "percent_of_heat_capacity_that_carries_half_the_heat": 4.9}, "heat_carriers_along_the_best_direction": {"median_speed_km_per_s": 2.8, "median_lifetime_ps": 6.8, "percent_of_heat_capacity_that_carries_half_the_heat": 3.0}, "heat_carriers_along_the_worst_direction": {"median_speed_km_per_s": 1.3, "median_lifetime_ps": 20, "percent_of_heat_capacity_that_carries_half_the_heat": 0.25}, "frequency_below_which_heat_is_carried_cm-1": {"50%": 95, "90%": 165}, "percent_of_heat_by_frequency_cm-1": {"0 to 20": 5, "20 to 40": 13, "40 to 60": 7, "60 to 80": 10, "80 to 100": 19, "100 to 120": 15, "120 to 140": 12, "140 to 160": 8, "160 to 180": 5, "180 to 200": 3, "over 200": 4}, "percent_of_heat_by_branch": {"1": 25, "2": 35, "3": 37, "4": 0, "5": 0, "6": 0, "7 to 9": 2}, "modes_that_carry_the_most_heat": [{"branch": 3, "at": "q = (1/21, 0, 0)", "equivalent_wavevectors": 6, "frequency_cm-1": 32, "speed_km_per_s": 5.8, "lifetime_ps": 77, "percent_of_heat": 3.2}, {"branch": 3, "at": "q = (1/21, 0, 1/13)", "equivalent_wavevectors": 6, "frequency_cm-1": 33, "speed_km_per_s": 4.9, "lifetime_ps": 78, "percent_of_heat": 2.1}, {"branch": 2, "at": "q = (0, 1/21, 1/13)", "equivalent_wavevectors": 6, "frequency_cm-1": 19, "speed_km_per_s": 3.0, "lifetime_ps": 180, "percent_of_heat": 1.8}, {"branch": 2, "at": "q = (1/21, 0, 0)", "equivalent_wavevectors": 6, "frequency_cm-1": 19, "speed_km_per_s": 3.5, "lifetime_ps": 110, "percent_of_heat": 1.7}, {"branch": 2, "at": "q = (1/21, 1/21, 1/13)", "equivalent_wavevectors": 12, "frequency_cm-1": 36, "speed_km_per_s": 3.7, "lifetime_ps": 38, "percent_of_heat": 0.9}, {"branch": 3, "at": "q = (0, 1/21, 1/13)", "equivalent_wavevectors": 6, "frequency_cm-1": 39, "speed_km_per_s": 5.5, "lifetime_ps": 25, "percent_of_heat": 0.8}, {"branch": 3, "at": "q = (2/21, 1/21, 0)", "equivalent_wavevectors": 12, "frequency_cm-1": 83, "speed_km_per_s": 5.5, "lifetime_ps": 15, "percent_of_heat": 0.7}, {"branch": 3, "at": "q = (2/21, 1/21, 1/13)", "equivalent_wavevectors": 12, "frequency_cm-1": 83, "speed_km_per_s": 5.4, "lifetime_ps": 15, "percent_of_heat": 0.7}], "heat_capacity_weighted_anharmonic_linewidth_percent_of_frequency": 2.4, "that_linewidth_without_four_phonon_scattering_percent": 1.0, "cubic_forces_at_classical_thermal_displacements_percent_of_harmonic": 21, "four_phonon_percent_of_heat_carrying_phonons_scattering": 9, "tunnelling_percent_of_conductivity": 1}, "structure": {"cell": {"a": 3.276, "c": 4.817}, "sites": [["Rh", "1a", 0, 0, 0], ["S", "1b", "1/3", "2/3", 0.2467], ["F", "1c", "2/3", "1/3", 0.7524]], "relaxed_in": "r²SCAN+rVV10", "starting_structure": "a guess, made by putting other elements into another crystal's structure, and relaxing or resizing it with learned potentials"}, "ground_state": {"method": "r²SCAN+rVV10", "program": "dft", "energy_above_hull_meV_per_atom": 0, "magnetic_order": "none"}, "notes_on_the_results": {"notes": ["The conductivity would be 15% higher without four-phonon scattering, and 14% lower in the relaxation-time approximation.", "Our own correction for the longest sound waves, which phono3py's mesh samples poorly, gives 5% of the conductivity.", "By the fitted force constants, the lowest optical mode at Γ is 253 cm⁻¹, moving the atoms mostly perpendicular to c, with 86% of its kinetic energy on F; and the lowest mode of the waves that double the cell, at A, is 41 cm⁻¹, moving the atoms mostly perpendicular to c, with 70% of its kinetic energy on Rh and 21% on S.", "A separate calculation of its harmonic spectrum, by frozen waves, found no imaginary mode at its own wavevectors."]}, "run_times": {"this_property": ["Drawing of randomly displaced supercells: 1 s on 4 vCPUs (AMD EPYC).", "r²SCAN+rVV10 single point, 40 runs: from 7 s (24 atoms, 24 k-points) to 19 s (30 atoms, 3×3×3 k-mesh) on 16 vCPUs (AMD EPYC), summing to 6.9 min.", "r²SCAN+rVV10 single point, 92 runs: from 7 s (18 atoms, 18 k-points) to 26 s (21 atoms, 25 k-points) on 4 vCPUs (AMD EPYC), summing to 21 min.", "r²SCAN DFPT permittivity and Born charges with their ground state (3 atoms, 384 k-points, further k-points of its own for the field's response): 7 s on 4 vCPUs (AMD EPYC).", "phono3py and FourPhonon, phonon Boltzmann transport with three-phonon scattering and randomly sampled four-phonon processes, after a fit of force constants to given forces (3 atoms, 5,733 three-phonon q-points): 6.0 min on 16 vCPUs (AMD EPYC).", "Together these used 4.9 vCPU-hours."]}}